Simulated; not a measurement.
{"formula": "Ni", "space_group": "Fm-3m", "property": "relaxed structure and ground state", "method": {"name": "revPBE", "program": "dft", "in_general": "The crystal is relaxed with density functional theory in a plane-wave PAW code, using revPBE, a GGA functional, with spin. DFT starts from a learned potential's guess (PET-MAD or PET-OMat) where that lies near the starting structure, and from the starting structure too where the guess goes far. A few collinear magnetic orders are tried wherever a moment survives, and the relaxation keeps the starting symmetry unless such an order lowers it. All this is at 0 K, for perfectly ordered crystals, without zero-point energy, spin–orbit coupling, a Hubbard U or long-range dispersion forces."}, "values": {"volume_Å3_per_atom": 11.12, "density_g_per_cm3": 8.76, "formation_energy_eV_per_atom": 0.0, "band_gap_eV": 0.0, "magnetic_order": "ferromagnetic", "net_spin_moment_μB_per_formula_unit": 0.66, "largest_atomic_spin_moment_μB": 0.7}, "structure": {"cell": {"a": 3.543}, "sites": [["Ni", "4a", 0, 0, 0]], "relaxed_in": "revPBE", "starting_structure": "a measured one from the Crystallography Open Database", "before_relaxation": {"space_group": "Fm-3m", "cell": {"a": 3.524}, "sites": [["Ni", "4a", 0, 0, 0]]}}, "measured": ["Measured at 293 K: a = 3.524 Å (Suh et al., Journal of Materials Science, 1988; COD 9013024). The relaxed volume is 1.6% larger."], "notes_on_the_results": {"notes": ["Relaxed Ni: space group Fm-3m, 1 atom in the primitive cell, 11.12 Å³ per atom, 8.76 g/cm³", "Neighbours: Ni has 12 Ni at 2.51 Å [cuboctahedron].", "Formation energy: 0.000 eV per atom, from ferromagnetic fcc Ni (space group Fm-3m).", "Magnetism: ferromagnetic, with a net moment of 0.66 μB per formula unit (μ₀M = 0.691 T). The moments within atomic spheres, whose radii are about 0.4 of each atom's shortest bond and so grow with it, are Ni 0.70 μB.", "This is the lowest state found from eight collinear starts. On the structure relaxed from parallel spins, rougher runs with fewer k-points give the states these energies in meV per Ni, by the share of Ni–Ni pairs that are opposed: parallel, 0; 1/4 at 2.50 Å (0.5 μB on Ni), +46; 1/3 at 2.50 Å (0.4 μB on Ni), +59; half at 2.50 Å (0.3 μB on Ni), +59. With each relaxed and with the full k-points, the best other state of short period lies 58 meV per Ni higher. An order that turns over less often, as with two layers up and two down, or unevenly, as with one spin in four, lies closer to parallel spins, at +46 meV per Ni in the rougher runs, but isn't counted as the best other state. The list leaves out further states, from +61 up.", "Band gap (revPBE): none, so it is a metal. The density of states at the Fermi level, averaged over about 0.1 eV, is 1.71 per eV per atom. Its spin polarisation is 80%, in favour of the minority spin."]}, "run_times": {"this_calculation": ["revPBE single point, 12 runs: from 1 s (1 atom, 9×9×9 k-mesh, spin-polarised) to 12 s (4 atoms, 1,728 k-points, spin-polarised, light settings) on 4 vCPUs, summing to 52 s.", "revPBE single point (4 atoms, 1,728 k-points, spin-polarised, light settings): 14 s on 16 vCPUs (AMD EPYC).", "revPBE relaxation, 2 runs (1 atom, spin-polarised): 6 s (20×20×20 k-mesh, 5 steps) and 7 s (26×26×26 k-mesh, 4 steps) on 4 vCPUs (AMD EPYC).", "revPBE relaxation (2 atoms, 8,788 k-points, spin-polarised, 5 steps): 12 s on 16 vCPUs (AMD EPYC).", "revPBE single point with band energies (1 atom, 26×26×26 k-mesh, bands at 515 k-points, spin-polarised): 11 s on 4 vCPUs (Intel Xeon).", "Together these used 12 vCPU-minutes."]}}